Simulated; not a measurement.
{"formula": "K4I2O9", "space_group": "P6_3/mmc", "property": "Seebeck coefficient against doping and temperature", "of": {"carriers": "holes"}, "method": {"name": "Boltzmann equation at a constant relaxation time, on r²SCAN's bands with spin–orbit coupling", "program": "The DFT code and BoltzTraP2 26.3.1", "known_error": "In our only tests with gaps over 1 eV in r²SCAN, on three oxides and TiCoSb, whose gaps reach 2.2 eV, it fell short of all 14 measured coefficients, typically by a third. Our checks add no k-points between the lines that a note describes, so a value can occasionally be off by several times what they show, above all where many bands cross near an edge, as in a supercell."}, "notes": ["Each mass is that of one parabolic band with as many holes and the same conductivity or Seebeck coefficient.", "While one sign of carrier conducts, the coefficient depends on how the relaxation time changes with energy, and not on its length. The second set of values has scattering in proportion to the density of states, which in doped crystals missed measurements by more, nearly always falling short, and sometimes had the wrong sign.", "The highest power factor is sought among the dopings of 10¹⁷ to 10²¹ per cm³ that give the coefficient the carriers' own sign, and leave the Fermi level within 0.5 eV of the gap.", "Doping only moves the Fermi level in the static crystal's bands, which is crude at 10²¹ per cm³. Phonon drag and polarons are left out, and whether the crystal can be so doped or so heated isn't calculated.", "The remaining notes are on the crystal's structure and ground state.", "The gap in r²SCAN is typically 20 to 30% too narrow, by our tests."], "caution": "Some of these results are doubtful; see the notes after them.", "values": {"net_doping_per_cm3": [1e+18, 1e+19, 1e+20, 1e+21], "seebeck_coefficient_microvolt_per_K": {"300 K": [687, 489, 291, 99], "600 K": [735, 537, 338, 135], "900 K": [762, 564, 365, 163]}, "seebeck_coefficient_with_scattering_by_density_of_states_microvolt_per_K": {"300 K": [650, 452, 256, 66], "600 K": [707, 509, 310, 107], "900 K": [736, 538, 339, 136]}, "seebeck_coefficient_by_axis_microvolt_per_K": {"a": {"300 K": [690, 492, 294, 101], "600 K": [736, 538, 339, 136], "900 K": [762, 564, 365, 162]}, "c": {"300 K": [null, null, null, null], "600 K": [null, null, null, null], "900 K": [null, null, null, null]}}, "conductivity_over_relaxation_time_1e18_per_ohm_m_s": {"300 K": [0.004, 0.04, 0.39, 3.1], "600 K": [0.0024, 0.024, 0.23, 1.9], "900 K": [0.0016, 0.016, 0.15, 1.3]}, "conductivity_over_relaxation_time_by_axis_1e18_per_ohm_m_s": {"a": {"300 K": [0.0059, 0.058, 0.57, 4.6], "600 K": [0.0035, 0.035, 0.34, 2.8], "900 K": [0.0023, 0.023, 0.23, 1.9]}, "c": {"300 K": [null, null, null, null], "600 K": [null, null, null, null], "900 K": [null, null, null, null]}}, "fermi_level_below_the_valence_band_top_eV": {"300 K": [-0.15, -0.09, -0.03, 0.05], "600 K": [-0.36, -0.24, -0.12, 0.01], "900 K": [-0.59, -0.41, -0.23, -0.04]}, "conductivity_mass_in_electron_masses": {"300 K": [7.0, 7.0, 7.1, 9.0], "600 K": [12, 12, 12, 15], "900 K": [18, 18, 18, 22]}, "seebeck_mass_in_electron_masses": {"300 K": [4.5, 4.5, 4.4, 3.6], "600 K": [3.2, 3.2, 3.2, 2.6], "900 K": [2.7, 2.7, 2.6, 2.3]}, "highest_power_factor_over_relaxation_time_1e10_W_per_m_K2_s": {"300 K": 4.5, "600 K": 4.2, "900 K": 3.7}, "doping_at_that_power_factor_per_cm3": {"300 K": 4e+20, "600 K": 5e+20, "900 K": 7e+20}, "seebeck_coefficient_at_that_power_factor_microvolt_per_K": {"300 K": 184, "600 K": 197, "900 K": 201}, "gap_of_these_bands_eV": 2.84}, "structure": {"cell": {"a": 6.102, "c": 15.942}, "sites": [["K", "2a", 0, 0, 0], ["K", "2b", 0, 0, 0.25], ["K", "4f", "1/3", "2/3", 0.1104], ["I", "4f", "1/3", "2/3", 0.6595], ["O", "6h", 0.5315, 0.063, 0.25], ["O", "12k", 0.1828, 0.3656, 0.6066]], "relaxed_in": "r²SCAN", "starting_structure": "a measured one from the Crystallography Open Database"}, "ground_state": {"method": "r²SCAN", "program": "dft", "energy_above_hull_meV_per_atom": 0, "magnetic_order": "none"}, "notes_on_the_results": {"notes": ["The holes are so heavy that they may hop rather than move in bands, which the calculation assumes.", "The bands have a gap of 2.84 eV, against a gap of 2.83 eV without spin–orbit coupling.", "The sums count the calculated bands' states within 1.2 eV of the band edges, with BoltzTraP2's limit on the Fermi function's argument (fd._FD_XMAX) set to 60. For the second set, our script finds the mean squared velocity at each energy in bins of 0.005 meV, on up to eight randomly shifted k-meshes.", "BoltzTraP2 interpolated the bands from 63 k-points that symmetry leaves distinct, and misses further points near the edges by about 1 meV. The crystal's lattice planes lie up to 15.9 Å apart, so each k-point near a band edge was put on a line of 12 across the zone, at right angles to those planes. As a check, the sums were repeated with lines of half as many, and with a Fourier series that is smoother from one line to the next, each time with other random shifts. That changes the given tables of Seebeck coefficients and conductivities by 2% or less, with a coefficient's size taken as at least 86 μV/K and at most 500. Any that it changes by over 5%, or doesn't give, is null, as is an axis's coefficient wherever its conductivity is. So is any mass or power factor that rests on one, or itself changes by over 10%, or whose best doping isn't settled.", "The values without an axis are for grains of all orientations side by side. It can conduct under 5% as well along c as it does at best, so the coefficient there is of little use."]}, "run_times": {"this_property": ["r²SCAN+SOC single point with band energies, 3 runs (30 atoms, 32 k-points): from 28 s (bands at 3 k-points) to 46 s (bands at 26 k-points) on 16 vCPUs (Intel Xeon), summing to 1.8 min.", "r²SCAN+SOC single point with band energies (30 atoms, 32 k-points, bands at 46 k-points): 1.7 min on 16 vCPUs (Intel Xeon).", "BoltzTraP2, band interpolation and Boltzmann transport, 3 runs (30 atoms, 20 bands): from 27 s (63 irreducible k-points) to 29 s (42 irreducible k-points) on 4 vCPUs (AMD EPYC), summing to 83 s.", "Together these used 62 vCPU-minutes."]}}